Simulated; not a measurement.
{"formula": "SrLaIn4", "space_group": "F-43m", "property": "relaxed structure and formation energy", "method": {"name": "r²SCAN", "program": "dft", "known_error": "On alloys and other crystals with few anions or none in our tests, it missed measured formation enthalpies by 0.05 eV per atom and volumes by 1.5% on average. Its competing phases and elements may have used any of our builds. Put on one zero, their energies agreed within 0.13 meV per atom in nine of ten, but about one magnetic run in fifty ended in another state."}, "notes": ["A learned potential took the relaxation's first steps, and DFT finished it. No distortion of lower symmetry was looked for, except any that an order of spins or orbitals brings, so the crystal may be unstable against one.", "The hull is built from a list of measured and predicted phases of these elements, in the same method. Most of those were relaxed by a learned potential and then loosely by DFT, which in a few left the potential's cell as it was.", "The states at the Fermi level are averaged over about 0.1 eV.", "The formation energy is relative to fcc Sr (ferromagnetic in r²SCAN, unlike the real metal; the moments lower that metal by about 8 meV per Sr atom), double hcp La and tetragonal In.", "Our list of phases has no other structure of this formula, so none was compared."], "structure": {"cell": {"a": 8.756}, "sites": [["Sr", "4a", 0, 0, 0], ["La", "4c", 0.25, 0.25, 0.25], ["In", "16e", 0.6248, 0.6248, 0.6248]], "relaxed_in": "r²SCAN", "before_relaxation": {"source": "a calculated one from the Alexandria database", "space_group": "F-43m", "cell": {"a": 8.802}, "sites": [["Sr", "4a", 0, 0, 0], ["La", "4c", 0.25, 0.25, 0.25], ["In", "16e", 0.6248, 0.6248, 0.6248]]}}, "values": {"formation_energy_eV_per_atom": -0.555, "energy_above_hull_meV_per_atom": 91, "cohesive_energy_eV_per_atom": 3.11, "band_gap_eV": 0.0, "states_at_fermi_level_per_eV_per_atom": 0.58, "unenhanced_sommerfeld_coefficient_mJ_per_K2_per_mol_of_atoms": 1.37, "density_g_per_cm3": 6.79, "volume_Å3_per_atom": 27.97, "magnetic_order": "none", "dimensions_of_bonding": 3, "is_polar": false, "nearest_neighbours_Å": {"In–In": 3.09, "La–In": 3.63, "Sr–In": 3.63}, "neighbours": {"Sr": "12 In at 3.63 Å and 4 La at 3.79 Å", "La": "12 In at 3.63 Å and 4 Sr at 3.79 Å", "In": "6 In (3 at 3.09 and 3 at 3.10 Å), 3 La at 3.63 Å and 3 Sr at 3.63 Å [icosahedron]"}, "lowest_mixture_of_other_formulas": [{"formula": "LaIn2", "space_group": "Imma", "share_of_atoms": 0.5, "formation_energy_eV_per_atom": -0.67, "structure_is_from": "the Materials Project"}, {"formula": "SrIn2", "space_group": "P6_3/mmc", "share_of_atoms": 0.5, "formation_energy_eV_per_atom": -0.621, "structure_is_from": "the Materials Project"}], "energy_above_that_mixture_meV_per_atom": 91}, "notes_on_the_results": {"notes": ["No lower state came from starting with parallel or opposed spins."]}, "run_times": {"relaxation_and_ground_state": ["The learned potential PET-MAD, first guess at the structure, which DFT may not use (6 atoms): 10 s on 4 vCPUs (Intel Xeon).", "r²SCAN single point, 7 runs: from 7 s (6 atoms, 6×6×6 k-mesh, light settings) to 24 s (12 atoms, 108 k-points, spin-polarised, light settings) on 4 vCPUs (Intel Xeon), summing to 1.7 min.", "r²SCAN relaxation (6 atoms, 6×6×6 k-mesh, 4 steps): 11 s on 4 vCPUs (Intel Xeon).", "r²SCAN single point with band energies (6 atoms, 7×7×7 k-mesh, bands at 68 k-points): 16 s on 4 vCPUs (Intel Xeon).", "Together these used 9.1 vCPU-minutes."]}}